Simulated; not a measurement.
{"formula": "Pt4InB", "space_group": "C2/c", "property": "optical response and colour of a metal", "method": {"name": "r²SCAN", "program": "dft", "known_error": "In our tests on 21 metals, its reflectance near 633 nm missed the measured one by 4 percentage points in the median, but by 19 to 28 in copper, TiN and AuAl₂, and in an earlier test by 38 in VN."}, "notes": ["The spectrum is that of independent particles, without local fields or spin–orbit coupling. The free electrons' damping isn't calculated, but taken as 0.1 eV. The transitions between bands are smeared by 0.1 eV, and their lifetimes, which would smooth peaks and dips, are left out.", "A reflectance is a flat surface's at normal incidence, and the colour is that of its mirror reflection in daylight. They and ε are means over polarisations. The film is free-standing and has that mean ε, and the sunlight is AM1.5G. The sphere is far smaller than the wavelength, and a value for a range is a mean over photon energy.", "The lowest plasmon is taken as the first energy at which ε₁ rises through zero with an ε₂ under 2, or under 5 if that zero is sharp."], "values": {"unscreened_plasma_energy_of_free_electrons_eV": 5.16, "least_unscreened_plasma_energy_over_polarisations_eV": 5.0, "polarisation_of_plasmon_and_onset": "none, as they are those of the mean ε", "lowest_plasmon_eV": null, "interband_onset_eV": null, "reflectance_percent": {"450 nm": 45, "550 nm": 50, "633 nm": 55, "650 nm": 56}, "permittivity_at_633_nm": {"ε1": -4.1, "ε2": 15}, "interband_ε2": {"0.5 eV": 86, "0.75 eV": 41, "1 eV": 26, "1.25 eV": 23, "1.5 eV": 19, "2 eV": 15, "3 eV": 10, "5 eV": 9.0}, "plasmonic_quality_−ε1/ε2_at_633_nm": 0.27, "colour_CIELAB": {"L*": 77, "a*": 2, "b*": 6, "C*": 7}, "sunlight_absorbed_by_an_opaque_piece_percent": 39, "daylight_through_a_10_nm_film_percent": 32, "width_of_hyperbolic_range_eV": 0.0, "absorption_of_a_small_sphere_in_water_um2_per_um3": {"400 to 700 nm": 20, "700 to 1350 nm": 5.9}, "mean_interband_ε2_from_800_to_2500_nm": 34}, "structure": {"cell": {"a": 13.221, "b": 4.722, "c": 6.017, "beta": 105.23}, "sites": [["Pt", "8f", 0.0912, 0.1157, 0.9408], ["Pt", "8f", 0.1987, 0.3841, 0.6486], ["In", "4e", 0, 0.3852, 0.25], ["B", "4c", 0.25, 0.25, 0]], "relaxed_in": "r²SCAN", "starting_structure": "a calculated one from the Alexandria database"}, "ground_state": {"method": "r²SCAN", "program": "dft", "energy_above_hull_meV_per_atom": 78, "magnetic_order": "none"}, "notes_on_the_results": {"notes": ["The free electrons' plasma energy is 5.16 eV (5.4 along b, 5.0 at 25° from a and 5.0 at 40° from c). The mean ε₁ first rises through zero at 2.90 eV, but with an ε₂ of 10 that is too damped to count as a plasmon. The mean ε has no plasmon up to 24 eV.", "The mean ε₂ of the transitions between bands is already over 1 at 0.3 eV, the lowest energy that is looked at, so no onset is given.", "At 633 nm, depending on the polarisation, the reflectance runs from 53 to 57%, a contrast of 4 points.", "The absorption of a small sphere of it in water has no strong, clear peak between 0.5 and 5 eV, but rises to 45 μm² per μm³ by 5 eV. The sphere's plasmon needs ε₁ near −3.5 and a small ε₂.", "From 6.09 eV to 7.01 eV, ε₁ is negative for one polarisation and positive for another, and that is the widest of several such stretches. But to count as hyperbolic it has to be larger in size than ε₂ in both, and no such range is 0.05 eV wide. Within that stretch it comes nearest at 6.34 eV, where ε is −0.74 + 8.3i at 30° from c and 0.71 + 7.9i along b."]}, "run_times": {"this_property": ["r²SCAN single point with independent-particle optics (12 atoms, 360 k-points, 186 bands, k·p interpolation between the k-points): 59 s on 16 vCPUs (AMD EPYC)."]}}